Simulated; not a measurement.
{"material": "amorphous Si₅₂Y₂₃Al₁₈Ba₇ oxynitride with 33% N", "family": "silicate glasses and oxynitrides", "design": {"base": "Si", "second": "Ba", "second_percent": 7, "third": "Al", "third_percent": 18, "fourth": "Y", "fourth_percent": 23, "nitrogen": 33}, "nominal_atomic_percent": {"Al": 7.26, "Ba": 2.82, "N": 19.7, "O": 39.99, "Si": 20.96, "Y": 9.27}, "method": "One cell of this glass, which learned potentials quenched from the melt and DFT then relaxed. One cell's values scatter about the glass's. Springs kept the hot anions from pairing. So fast a quench leaves more disorder than a real glass has, and the composition may really crystallise or unmix. VASP then calculated the cells in r²SCAN+rVV10 at one k-point, without spin. A cell counts as relaxed if no force is over 0.15 eV/Å. A learned potential proposes how the ions follow a strain or a field, and directions in which it slides are pinned. That can leave one cell's modulus a fifth too high. The moduli are Voigt's averages, an upper bound. Neighbours are counted within 1.32 times the cation's usual distance to its three nearest anions, and their means are over the cations. The mean bond length averages each kind of bond's median. The formation energy is from the elements' crystals and molecules, whose runs had their own cutoff and k-meshes, with no correction. The electrons' responses are plain r²SCAN's. The spectrum is of independent electrons on a finer mesh, with the empty bands raised by HSE06's shift. Tauc's line is fitted where α is 30,000 to 200,000 per cm, and no gap is given where it ends well below the cells' lowest transitions. The index is at 633 nm, from ε∞ in a finite field, with that spectrum's dispersion.", "check_against_measurements": {"summary": "Against measurements on dense films and bulk glasses of oxides and oxynitrides, this method's mean error, and its root-mean-square error in a change, were: density 1% low and 5% (45 cases); Young's modulus 18% low and 21% (29 cases); index 1% high and 3% (34 cases); dielectric constant κ 3% low and 37% (76 cases); Tauc gap 13% low and 23% (31 cases, and 1 with no value). Over amorphous materials of all sorts, they were 1% high and 2% for 50 bond lengths, and 1% high and 13% for 53 coordination numbers. No formation energy or thermal conductivity was compared.", "properties": {"density": {"bar": "met", "least_change_taken_as_resolved": "12%"}, "Young's modulus": {"bar": "missed, with an error in a change of 21% (23% among films), against a bar of 11% and 64% for predicting no change", "least_change_taken_as_resolved": "26%"}, "refractive index": {"bar": "missed, with an error in a change of 4.1% among films, against a bar of 3.5% and 19% for predicting no change", "least_change_taken_as_resolved": "7%"}, "dielectric constant κ": {"bar": "missed, with an error in a change of 37% (45% among films), against a bar of 15% and 90% for predicting no change", "least_change_taken_as_resolved": "45%"}, "Tauc gap": {"bar": "missed, with an error in a change of 23%, against a bar of 9% and 39% for predicting no change", "least_change_taken_as_resolved": "26%"}, "mean bond length": {"bar": "missed, with an error in a change of 2.7% among films, against a bar of 2% and 22% for predicting no change", "least_change_taken_as_resolved": "4%"}, "mean coordination number": {"bar": "missed, with an error in a change of 13% (15% among films), against a bar of 10% and 69% for predicting no change", "least_change_taken_as_resolved": "17%"}}}, "atoms_in_the_cell": {"Al": 7, "Ba": 3, "N": 20, "O": 39, "Si": 21, "Y": 9}, "density_g_per_cm3": 3.738, "youngs_modulus_gpa": 114.146, "mean_coordination": 5.05, "mean_bond_length_angstrom": 2.078, "formation_energy_ev_per_atom": -2.571, "static_dielectric_constant": 11.275, "refractive_index": 1.85, "tauc_gap_ev": 4.77, "bulk_modulus_gpa": 87.92, "shear_modulus_gpa": 44.462, "electronic_dielectric_constant": 3.336, "hse06_gap_between_levels_at_gamma_ev": 4.34, "failures": [], "structure_from_the_learned_potential": {"cubic_cell_side_angstrom": 10.932, "positions_angstrom": {"Al": [[10.827, 4.67, 3.588], [8.177, 7.009, 10.17], [7.021, 1.701, 5.419], [9.11, 2.589, 7.055], [8.877, 9.188, 1.304], [10.645, 10.097, 9.454], [7.521, 10.844, 2.972]], "Ba": [[10.89, 2.031, 0.296], [7.569, 5.254, 2.514], [3.431, 10.922, 9.284]], "N": [[8.531, 9.339, 3.419], [2.422, 1.499, 2.03], [2.389, 8.912, 7.664], [9.201, 10.114, 10.556], [3.004, 5.23, 0.621], [7.061, 10.235, 1.388], [0.626, 8.397, 5.395], [10.716, 8.872, 8.076], [10.93, 1.235, 3.518], [8.456, 8.283, 6.044], [9.263, 7.225, 0.728], [5.133, 9.003, 8.134], [3.852, 7.875, 10.453], [8.708, 6.986, 8.392], [4.446, 0.432, 0.714], [6.895, 8.393, 10.141], [2.297, 6.226, 4.809], [7.158, 2.326, 7.172], [6.567, 3.404, 4.809], [0.388, 5.493, 10.236]], "O": [[4.271, 10.575, 3.357], [8.203, 9.792, 8.152], [3.892, 3.3, 5.65], [8.659, 4.32, 6.551], [5.344, 3.823, 9.845], [8.845, 1.691, 5.304], [10.883, 2.453, 6.859], [5.522, 5.917, 0.646], [4.435, 3.405, 2.935], [1.157, 9.737, 10.482], [4.7, 0.856, 5.884], [2.651, 5.381, 8.851], [10.526, 5.867, 4.773], [2.409, 9.689, 1.883], [6.46, 0.48, 4.318], [6.055, 5.03, 6.954], [10.709, 9.529, 1.901], [3.883, 7.09, 2.26], [7.572, 5.221, 10.242], [6.644, 0.251, 9.843], [1.11, 7.549, 0.78], [9.233, 3.013, 8.873], [0.12, 5.461, 2.042], [2.117, 3.096, 10.323], [6.908, 7.035, 4.209], [2.467, 1.628, 7.257], [1.324, 3.575, 3.531], [4.366, 7.189, 6.489], [4.694, 5.374, 4.408], [6.41, 2.081, 0.625], [9.47, 3.611, 3.462], [2.377, 1.397, 4.695], [5.562, 6.45, 9.033], [0.478, 0.7, 8.826], [0.86, 6.161, 7.071], [8.408, 1.394, 2.752], [6.097, 9.162, 4.905], [0.656, 10.806, 6.356], [3.875, 9.489, 5.55]], "Si": [[5.306, 8.083, 9.554], [3.404, 0.089, 2.017], [5.946, 5.286, 10.113], [3.353, 1.757, 5.879], [9.472, 2.012, 3.771], [10.779, 6.402, 0.726], [0.829, 1.205, 7.314], [1.12, 9.163, 1.082], [0.93, 9.19, 6.831], [7.05, 3.923, 6.412], [6.158, 0.432, 0.58], [5.055, 10.508, 4.798], [9.093, 8.472, 7.586], [0.816, 6.709, 5.458], [7.673, 8.452, 4.588], [1.519, 1.916, 3.399], [3.924, 8.708, 7.017], [7.714, 9.863, 9.728], [2.03, 4.724, 10.238], [5.002, 3.804, 4.4], [3.985, 6.651, 0.699]], "Y": [[2.8, 5.177, 2.937], [6.654, 7.126, 7.067], [4.519, 7.567, 4.243], [7.175, 2.54, 9.477], [10.587, 9.936, 4.127], [10.054, 5.204, 8.173], [3.243, 5.349, 6.654], [1.736, 7.467, 9.306], [4.115, 2.813, 0.796]]}}, "structure_relaxed_by_dft": {"cubic_cell_side_angstrom": 10.875, "positions_angstrom": {"Al": [[10.708, 4.602, 3.581], [8.175, 7.037, 10.08], [6.802, 1.64, 5.403], [9.018, 2.557, 6.939], [9.327, 8.724, 1.53], [10.3, 10.013, 9.416], [7.516, 10.677, 2.816]], "Ba": [[10.846, 1.88, 0.399], [7.37, 5.293, 2.604], [3.192, 0.006, 9.345]], "N": [[8.445, 9.1, 3.185], [2.227, 1.498, 2.044], [2.487, 8.883, 7.674], [9.154, 9.936, 0.096], [2.954, 5.169, 0.513], [6.663, 10.33, 1.323], [0.782, 8.342, 5.386], [10.8, 8.662, 8.109], [10.791, 1.142, 3.623], [8.56, 8.824, 5.942], [9.338, 7.007, 0.716], [5.27, 9.021, 8.088], [3.856, 7.821, 10.333], [8.564, 7.116, 8.238], [4.278, 0.714, 0.666], [6.85, 8.335, 10.305], [2.262, 6.141, 4.741], [7.053, 2.347, 7.105], [6.461, 3.363, 4.712], [0.397, 5.364, 10.109]], "O": [[4.237, 10.604, 3.291], [8.773, 10.06, 8.377], [3.81, 3.315, 5.555], [8.546, 4.33, 6.446], [5.35, 3.837, 9.61], [8.674, 1.688, 5.236], [10.797, 2.39, 6.755], [5.471, 5.796, 0.556], [4.323, 3.441, 2.861], [0.985, 9.746, 10.534], [4.825, 0.966, 5.71], [2.67, 5.298, 8.716], [10.417, 5.898, 4.67], [2.601, 9.602, 1.733], [6.555, 0.319, 4.265], [5.91, 4.997, 6.845], [0.068, 9.149, 2.215], [3.805, 6.977, 2.187], [7.604, 5.236, 10.074], [6.648, 0.356, 9.935], [1.203, 7.428, 0.684], [9.179, 3.041, 8.737], [0.323, 5.329, 2.031], [2.135, 2.998, 10.168], [7.308, 6.817, 4.612], [2.476, 1.583, 7.213], [1.239, 3.498, 3.684], [4.339, 7.234, 6.404], [4.696, 5.453, 4.315], [6.328, 2.34, 0.673], [9.351, 3.558, 3.348], [2.379, 1.287, 4.687], [5.628, 6.488, 8.904], [0.431, 0.679, 8.822], [0.819, 6.05, 6.997], [8.381, 1.288, 2.62], [6.001, 8.917, 4.622], [0.659, 10.696, 6.387], [3.922, 9.588, 5.587]], "Si": [[5.345, 8.08, 9.5], [3.33, 0.208, 1.982], [5.978, 5.277, 9.942], [3.369, 1.742, 5.828], [9.338, 1.957, 3.724], [10.851, 6.215, 0.682], [0.799, 1.181, 7.312], [1.241, 9.034, 1.099], [1.015, 9.102, 6.871], [6.939, 3.898, 6.31], [5.942, 0.752, 0.598], [5.097, 10.409, 4.666], [9.102, 8.657, 7.572], [0.797, 6.638, 5.419], [7.681, 8.399, 4.554], [1.42, 1.846, 3.482], [4.02, 8.741, 7.031], [7.465, 9.88, 10.696], [2.008, 4.62, 10.065], [4.92, 3.862, 4.315], [3.948, 6.578, 0.618]], "Y": [[2.653, 5.06, 2.834], [6.653, 7.069, 6.86], [3.892, 7.647, 4.208], [7.179, 2.518, 9.352], [10.364, 9.841, 4.401], [9.893, 5.215, 8.088], [3.329, 5.313, 6.617], [1.719, 7.384, 9.207], [4.086, 3.018, 0.665]]}}, "run_times": ["melt and quench on the learned potential PET-MAD-S 1.6 (with VASP's single points, to correct its pressure), 6 runs (97 to 102 atoms): 3,398 to 3,812 s each on 4 vCPUs (Intel Xeon).", "r²SCAN+rVV10 relaxation in VASP, 6 runs (97 to 102 atoms): 378 to 1,157 s each on 16 vCPUs (AMD EPYC, Intel Xeon).", "r²SCAN response to a field in VASP, 4 runs (97 to 102 atoms): 1,113 to 1,707 s each on 16 vCPUs (AMD EPYC, Intel Xeon).", "r²SCAN+rVV10 force constants in VASP, 4 runs (97 to 102 atoms): 418 to 1,083 s each on 16 vCPUs (AMD EPYC, Intel Xeon).", "r²SCAN+rVV10 elastic constants in VASP, 6 runs (97 to 102 atoms): 802 to 1,478 s each on 16 vCPUs (AMD EPYC, Intel Xeon).", "HSE06 levels in VASP, 4 runs (97 to 102 atoms): 162 to 285 s each on 16 vCPUs (AMD EPYC).", "r²SCAN optical spectrum in VASP, 4 runs (97 to 102 atoms): 687 to 877 s each on 16 vCPUs (AMD EPYC)."]}